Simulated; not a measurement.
{"formula": "Hg2ZnTe3", "space_group": "Cc", "property": "orbital make-up of the electronic states", "method": {"name": "r²SCAN+rVV10, with Löwdin's projections of the states", "program": "our DFT code", "known_error": "In our tests on 61 crystals, our DFT code and VASP agreed within 0.05 eV on a centre and 1 point on a share nine times in ten, but another choice of orbitals often changes a share by 10 to 60% of itself, and typically moves a centre by 0.1 eV, or by 0.3 for an early metal's d and 0.7 for a metal's p."}, "notes": ["Our DFT code projects the states on free atoms' orbitals, made orthogonal by Löwdin's method, and our own script averages over energy, so counts and shares are approximate.", "A shell's centre is the mean energy of the middle 80% of its filled states, over all its element's atoms, and its marks are the means around their 10% and 90% points. Its count includes its share of the bonds, so a formally empty shell has one too.", "In our tests against measurement (in arXiv:1505.05245 and arXiv:2007.11150), r²SCAN put the d states of Zn and Cd 1.6 to 3.2 eV too high.", "Energies are from the valence-band top, and states are counted down to −17 eV. A shell may have gaps between its marks, so its centre is a mean and needn't be a level. Weight in a distant band can pull a mark far out, and the centre too.", "The shares of the highest filled and the lowest empty state are means over any states that are degenerate with them. Those within 0.3 eV can differ, since a flatter band nearby can outweigh that state.", "These states are calculated without spin–orbit coupling, which would split Hg 5d and Te 5p, and could mix or swap the make-up of the band edges.", "The remaining notes are on the crystal's structure and ground state.", "With spin–orbit coupling a gap in r²SCAN+rVV10 is usually too narrow, so it needn't be nearer the real one than the gap without."], "caution": "Some of these results are doubtful; see the notes after them.", "structure": {"cell": {"a": 7.79, "b": 13.539, "c": 7.785, "beta": 109.25}, "sites": [["Hg", "4a", 0, 0.0847, 0], ["Hg", "4a", 0.0037, 0.2551, 0.4996], ["Zn", "4a", 0.0009, 0.42, 0.9984], ["Te", "4a", 0.1163, 0.4261, 0.3588], ["Te", "4a", 0.1212, 0.2603, 0.8824], ["Te", "4a", 0.1428, 0.0846, 0.3833]], "relaxed_in": "r²SCAN+rVV10", "starting_structure": "a calculated one from the Alexandria database"}, "values": {"filled_shells": {"Hg 5d": {"electrons_per_atom": 10.0, "centre_eV": -7.01, "lower_mark_eV": -7.3, "upper_mark_eV": -6.2}, "Zn 3d": {"electrons_per_atom": 10.0, "centre_eV": -7.13, "lower_mark_eV": -7.3, "upper_mark_eV": -6.8}, "Te 5s": {"electrons_per_atom": 1.9, "centre_eV": -11.32, "lower_mark_eV": -11.8, "upper_mark_eV": -7.3}, "Te 5p": {"electrons_per_atom": 4.9, "centre_eV": -2.5, "lower_mark_eV": -5.9, "upper_mark_eV": -0.8}}, "shares_within_0.3_eV_of_the_valence_band_top_percent": {"Te 5p": 89, "Hg 5d": 6, "Zn 3d": 1, "the rest": 3}, "shares_within_0.3_eV_of_the_conduction_band_bottom_percent": {"Te 5s": 24, "Te 5p": 16, "Hg 5d": 1, "the rest": 59}, "shares_of_the_highest_filled_state_percent": {"Te 5p": 90, "Hg 5d": 7, "Zn 3d": 1, "the rest": 2}, "shares_of_the_lowest_empty_state_percent": {"Te 5s": 29, "Te 5p": 3, "the rest": 67}}, "ground_state": {"method": "r²SCAN+rVV10", "program": "our DFT code", "energy_above_hull_meV_per_atom": 5, "magnetic_order": "none"}, "notes_on_the_results": {"notes": ["At the conduction-band bottom the band is so light that few k-points lie near it, so the shares within 0.3 eV of it may be off by 10 points.", "The rest of the states lies in shells that aren't named, such as most elements' outer s, or in no orbital, as between the atoms. At the conduction-band bottom it is so large that the named shells are a poor description. Most metals' empty p shells aren't projected on, so their neighbours' counts and shares take in part of that weight.", "The remaining notes are on the crystal's structure and ground state.", "In r²SCAN+rVV10, a gap as narrow as this crystal's is often half the real one, or less."]}, "run_times": {"this_property": ["Our DFT code, r²SCAN+rVV10 single point with density of states (12 atoms, 100 k-points, 648-point k-mesh for the density of states): 1.8 min on 16 vCPUs (AMD EPYC)."]}}